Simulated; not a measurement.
{"formula": "MgZnGeO4", "space_group": "P4_122", "property": "Raman spectrum", "method": {"name": "harmonic modes at Γ, from force constants, Born charges and Raman tensors by perturbation theory in r²SCAN, with Placzek's formula for a powder's areas at 532 nm and 300 K, off resonance", "program": "The DFT code, with our own scripts for the modes, their symmetries and their areas", "known_error": "In our tests on 40 insulators, half of 110 measured Raman lines were met within 1.4%, and nine in ten within 7%; the line of largest area was the one that is measured strongest in 8 of 10 crystals (whose spectra we took from memory), and no efficiency was set against a measured one."}, "notes": ["Strongest means of largest area. Widths aren't calculated, and a narrow line may stand taller.", "Only a few kinds of bond are examined in naming a mode's motion, so it may also stretch others.", "Stability away from Γ wasn't calculated.", "The remaining notes are on the crystal's structure and ground state.", "The gap in r²SCAN is typically 20 to 30% too narrow, by our tests."], "structure": {"cell": {"a": 5.895, "c": 8.255}, "sites": [["Mg", "4a", 0, 0.2494, 0], ["Zn", "4c", 0.249, 0.249, 0.375], ["Ge", "4b", 0.5, 0.246, 0], ["O", "8d", 0.0327, 0.2676, 0.7504], ["O", "8d", 0.2679, 0.4812, 0.9809]], "relaxed_in": "r²SCAN", "starting_structure": "a calculated one from the Open Quantum Materials Database"}, "values": {"lines_allowed_by_symmetry": 50, "strongest_line_cm-1": 729, "strongest_line_percent_of_area": 41, "strongest_line_efficiency_1e-9_per_cm_per_sr": 45, "total_efficiency_1e-9_per_cm_per_sr": 110, "lines": [{"frequency_cm-1": 131, "symmetry": "B1", "area_percent_of_strongest": "<1", "kinetic_energy_and_motion": "Zn 60%, Ge 27%"}, {"frequency_cm-1": 135, "symmetry": "B2", "area_percent_of_strongest": "<1", "kinetic_energy_and_motion": "Ge 42%, Zn 32%, O 16%"}, {"frequency_cm-1": 135, "symmetry": "A1", "area_percent_of_strongest": "<1", "kinetic_energy_and_motion": "Zn 66%, Ge 18%"}, {"frequency_cm-1": 168, "symmetry": "E", "area_percent_of_strongest": "<1", "kinetic_energy_and_motion": "Ge 54%, Zn 28%"}, {"frequency_cm-1": 172, "symmetry": "E", "area_percent_of_strongest": "<1", "kinetic_energy_and_motion": "Zn 63%, Ge 21%"}, {"frequency_cm-1": 175, "symmetry": "B1", "area_percent_of_strongest": "<1", "kinetic_energy_and_motion": "Zn 93%"}, {"frequency_cm-1": 178, "symmetry": "B2", "area_percent_of_strongest": 1, "kinetic_energy_and_motion": "Zn 61%, Ge 20%"}, {"frequency_cm-1": 180, "symmetry": "E", "area_percent_of_strongest": "<1", "kinetic_energy_and_motion": "Zn 92%"}, {"frequency_cm-1": 189, "symmetry": "E", "area_percent_of_strongest": "<1", "kinetic_energy_and_motion": "Zn 60%, Ge 17%"}, {"frequency_cm-1": 195, "symmetry": "B1", "area_percent_of_strongest": "<1", "kinetic_energy_and_motion": "Mg 45%, Ge 34%"}, {"frequency_cm-1": 256, "symmetry": "E", "area_percent_of_strongest": "<1", "kinetic_energy_and_motion": "Mg 43%, Ge 41%"}, {"frequency_cm-1": 270, "symmetry": "E", "area_percent_of_strongest": "<1", "kinetic_energy_and_motion": "Mg 39%, O 32%, Ge 26%"}, {"frequency_cm-1": 273, "symmetry": "A1", "area_percent_of_strongest": 20, "kinetic_energy_and_motion": "Ge 66%, Zn 22%"}, {"frequency_cm-1": 292, "symmetry": "B2", "area_percent_of_strongest": 3, "kinetic_energy_and_motion": "Ge 74%"}, {"frequency_cm-1": 293, "symmetry": "B1", "area_percent_of_strongest": "<1", "kinetic_energy_and_motion": "O 29%, Zn 29%, Mg 24%"}, {"frequency_cm-1": 298, "symmetry": "B2", "area_percent_of_strongest": "<1", "kinetic_energy_and_motion": "Mg 55%, O 29%, Ge 16%"}, {"frequency_cm-1": 319, "symmetry": "A1", "area_percent_of_strongest": 10, "kinetic_energy_and_motion": "Mg 67%, O 22%"}, {"frequency_cm-1": 324, "symmetry": "E", "area_percent_of_strongest": "<1", "kinetic_energy_and_motion": "O 87%"}, {"frequency_cm-1": 357, "symmetry": "E", "area_percent_of_strongest": "<1", "kinetic_energy_and_motion": "O 50%, Mg 23%, Ge 23%"}, {"frequency_cm-1": 369, "symmetry": "A1", "area_percent_of_strongest": 2, "kinetic_energy_and_motion": "O 96%"}, {"frequency_cm-1": 373, "symmetry": "B2", "area_percent_of_strongest": 1, "kinetic_energy_and_motion": "O 91%"}, {"frequency_cm-1": 392, "symmetry": "B2", "area_percent_of_strongest": 2, "kinetic_energy_and_motion": "O 68%, Mg 29%"}, {"frequency_cm-1": 401, "symmetry": "B1", "area_percent_of_strongest": "<1", "kinetic_energy_and_motion": "O 77%, Mg 17%"}, {"frequency_cm-1": 408, "symmetry": "E", "area_percent_of_strongest": "<1", "kinetic_energy_and_motion": "O 69%, Mg 19%"}, {"frequency_cm-1": 418, "symmetry": "E", "area_percent_of_strongest": "<1", "kinetic_energy_and_motion": "O 50%, Mg 33%"}, {"frequency_cm-1": 425, "symmetry": "A1", "area_percent_of_strongest": 10, "kinetic_energy_and_motion": "O 80%, Mg 19%"}, {"frequency_cm-1": 429, "symmetry": "E", "area_percent_of_strongest": "<1", "kinetic_energy_and_motion": "O 68%, Ge 16%"}, {"frequency_cm-1": 449, "symmetry": "B1", "area_percent_of_strongest": "<1", "kinetic_energy_and_motion": "O 90%"}, {"frequency_cm-1": 451, "symmetry": "E", "area_percent_of_strongest": "<1", "kinetic_energy_and_motion": "O 71%, Mg 25%"}, {"frequency_cm-1": 469, "symmetry": "E", "area_percent_of_strongest": "<1", "kinetic_energy_and_motion": "O 70%, Mg 17%"}, {"frequency_cm-1": 489, "symmetry": "B2", "area_percent_of_strongest": 3, "kinetic_energy_and_motion": "O 63%, Mg 34%"}, {"frequency_cm-1": 507, "symmetry": "B1", "area_percent_of_strongest": "<1", "kinetic_energy_and_motion": "O 94%; stretches Ge–O"}, {"frequency_cm-1": 520, "symmetry": "B2", "area_percent_of_strongest": "<1", "kinetic_energy_and_motion": "Ge 38%, O 37%, Mg 25%"}, {"frequency_cm-1": 524, "symmetry": "E", "area_percent_of_strongest": 2, "kinetic_energy_and_motion": "O 79%, Mg 19%; stretches Ge–O"}, {"frequency_cm-1": 531, "symmetry": "B2", "area_percent_of_strongest": "<1", "kinetic_energy_and_motion": "O 75%, Mg 22%"}, {"frequency_cm-1": 534, "symmetry": "B1", "area_percent_of_strongest": "<1", "kinetic_energy_and_motion": "O 97%; stretches Zn–O"}, {"frequency_cm-1": 537, "symmetry": "E", "area_percent_of_strongest": "<1", "kinetic_energy_and_motion": "O 87%"}, {"frequency_cm-1": 550, "symmetry": "A1", "area_percent_of_strongest": 8, "kinetic_energy_and_motion": "O 91%"}, {"frequency_cm-1": 563, "symmetry": "A1", "area_percent_of_strongest": 57, "kinetic_energy_and_motion": "O 97%"}, {"frequency_cm-1": 565, "symmetry": "B1", "area_percent_of_strongest": "<1", "kinetic_energy_and_motion": "O 85%"}, {"frequency_cm-1": 567, "symmetry": "E", "area_percent_of_strongest": "<1", "kinetic_energy_and_motion": "O 87%"}, {"frequency_cm-1": 598, "symmetry": "E", "area_percent_of_strongest": "<1", "kinetic_energy_and_motion": "O 91%; stretches Zn–O and Ge–O"}, {"frequency_cm-1": 611, "symmetry": "B2", "area_percent_of_strongest": 3, "kinetic_energy_and_motion": "O 96%; stretches Ge–O"}, {"frequency_cm-1": 626, "symmetry": "E", "area_percent_of_strongest": 2, "kinetic_energy_and_motion": "O 92%; stretches Ge–O"}, {"frequency_cm-1": 630, "symmetry": "A1", "area_percent_of_strongest": 10, "kinetic_energy_and_motion": "O 93%; stretches Ge–O"}, {"frequency_cm-1": 658, "symmetry": "B1", "area_percent_of_strongest": "<1", "kinetic_energy_and_motion": "O 99%; stretches Ge–O"}, {"frequency_cm-1": 672, "symmetry": "E", "area_percent_of_strongest": 2, "kinetic_energy_and_motion": "O 92%; stretches Ge–O and Zn–O"}, {"frequency_cm-1": 713, "symmetry": "E", "area_percent_of_strongest": "<1", "kinetic_energy_and_motion": "O 96%; stretches Zn–O and Ge–O"}, {"frequency_cm-1": 715, "symmetry": "B2", "area_percent_of_strongest": "<1", "kinetic_energy_and_motion": "O 99%; stretches Zn–O and Ge–O"}, {"frequency_cm-1": 729, "symmetry": "A1", "area_percent_of_strongest": 100, "kinetic_energy_and_motion": "O 99%; stretches Zn–O and Ge–O"}], "optical_modes_by_where_symmetry_allows_them": {"Raman": "9A1 + 10B1 + 11B2", "infrared": "11A2", "Raman and infrared": "20E"}, "mean_electronic_permittivity": 3.55}, "ground_state": {"method": "r²SCAN", "program": "dft", "energy_above_hull_meV_per_atom": 0, "magnetic_order": "none"}, "notes_on_the_results": {"notes": ["In the vibration at 729 cm⁻¹, with the largest move of an atom taken as 0.1 Å, the first-order changes of length include +0.05 to +0.08 Å for Ge–O (1.86 to 1.95 Å long, and changing most at 1.86), −0.10 to −0.09 Å for Zn–O (1.96 to 1.99 Å long, and changing most at 1.99) and +0.03 Å for Mg–O (2.03 to 2.09 Å long).", "For the three strongest lines, the sites with at least 15% of the kinetic energy are: O2 (53%) and O1 (46%) in the A1 line at 729 cm⁻¹; O2 (59%) and O1 (38%) in the A1 line at 563 cm⁻¹; Ge (66%) and Zn (22%) in the A1 line at 273 cm⁻¹. An element's sites are numbered in the structure's order.", "Polar modes are given at their transverse frequencies, with only the Raman area that is scattered within about 15 cm⁻¹ of those. Their longitudinal and oblique waves scatter at other frequencies, up to 738 cm⁻¹, and are left out of the lines, the total and the shares."]}, "run_times": {"this_property": ["r²SCAN DFPT Γ-point phonons, permittivity and Born charges with their ground state (28 atoms, 36 k-points, further k-points of its own for the field's response): 67 s on 16 vCPUs (AMD EPYC).", "r²SCAN DFPT Raman tensors and χ⁽²⁾ with their ground state (28 atoms, 18 k-points, 75-point k-mesh for the density and further k-points of its own for the field's response): 4.2 min on 16 vCPUs (Intel Xeon).", "Together these used 85 vCPU-minutes."]}}